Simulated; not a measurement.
{"film": "amorphous InGaZnO₄", "defect": "an oxygen vacancy", "method": "Plane-wave PAW DFT in VASP 6.6.1, with the potentials In_d, Ga_d_GW, Zn, O and H, at 450 eV, in a periodic amorphous cell of about 72 metal atoms, made self-consistent at the one k-point (¼, ¼, ¼). Each run begins with a rough one in PBEsol, which in a charged cell gives a BRMIX warning, as it starts from neutral atoms. Every run is a single point at a structure that r²SCAN relaxed in our DFT code, in a cell that a learned potential had quenched. A defect's structure is a minimum from a search about one site. It needn't be the lowest there, nor its charge the stable one. The cell has one defect for about 100 O, and a uniform background cancels any charge. Its O are matched to the perfect film's by the least movement, which also names any vacant site, and a distance from the defect is from the nearest of that site and its H. r²SCAN and LAK are meta-GGAs, and HSE06 is a screened hybrid. A quadrupole coupling, as NMR sees it, is C_Q = eQV_zz/h, where V_zz is the largest principal value in size of the electric field gradient at the nucleus, with the atoms at rest and no spin. η is that tensor's asymmetry, from 0 to 1, and near 1 the sign of C_Q means little. Q is 2.85783 for ²H, −25.58 for ¹⁷O, 772 for ¹¹⁵In, 107 for ⁷¹Ga and 122 for ⁶⁷Zn, in mb (Pyykkö, Mol. Phys. 116, 1328, 2018), the last good to 8%. The cores are frozen, so their polarisation is left out. The atoms described are any H, any hydroxyl's O, the nearest metal to any H on metal and, where electrons are trapped, the nearby metal or pair of metals whose spheres gain most s electrons in r²SCAN. Beside an H, those must also match the metals that hold the electrons in our DFT code. If that leaves no O or no metal, the most changed one is added, which is that within 4 Å whose 1s level the defect moves most, up or down. In, Ga and Zn count as bonded to O within 2.65, 2.35 and 2.5 Å, and to H within 2.45, 2.2 and 2.25, and H to O within 1.3.", "film's_making": "The film is modelled by 8 cubic, periodic and stoichiometric cells of 168 atoms, with no surface and no hydrogen of their own. A learned potential cooled each from a melt, at 10 K/ps from 1,900 to 700 K, at no pressure. r²SCAN relaxed the cells to zero pressure, though a cube keeps a shear stress of about 1 GPa, and aged them: it put a vacancy (neutral, and +2) or a proton at each O, or a hydride beside each metal atom, relaxed, undid that and relaxed again, and kept any form that was over 0.04 eV lower with no O–O or metal–metal bond. A wider search can still find lower ones. A sputtered or ALD film isn't made so, and its structure may differ.", "known_errors": "Against PySCF's r²SCAN with all electrons in 11 small molecules, the gradients at In, Ga and Zn were on average 10 to 12% too small with the usual potentials, and 2 to 4% with semicore ones, which free the next s and p shells. With either they were about 4% too small at O, and 3% too large at H. In four cells of amorphous InGaZnO₄, semicore potentials raised In's by 10%, Ga's by 9% and Zn's by 4%. No value here is corrected for that. In five defects' cells with the usual potentials, a cutoff of 600 eV or four k-points moved an element's in r²SCAN by under 1% on average. No larger cell was tried, and no second code has repeated a film.", "lab_check": "Against seven measured couplings of Zn, Ga and O in crystalline oxides and hydroxides, r²SCAN's median miss was 20%, which misses our bar of 15%, LAK's 20% and HSE06's 18%. r²SCAN's were 20 to 26% too small at three Ga, 43% at the one Zn, and up to 17% too large at three O. With semicore potentials, which we tried afterwards, its median miss was 18%. We found none at In or H, or in a film.", "series": "Quadrupole couplings: oxygen vacancies in amorphous InGaZnO₄", "cell": {"name": "cell 1, site 162", "atoms_with_no_defect": "In24 Ga24 Zn24 O96", "side_Å": 12.93, "film's_density_g/cm³": 5.84}, "charge": "+2", "metals_about_the_vacant_site_in_the_perfect_film": "In2Zn", "atoms_within_4_Å_of_the_defect_or_described_below,_by_their_numbers_in_this_cell,_xyz_in_Å": "the vacant site: 0.00 0.00 0.00; In 9: 0.78 -1.30 -1.25; In 1: -0.77 1.56 -1.20; O 121: -1.92 0.83 0.37; O 134: 0.85 0.51 -2.12; O 116: -0.11 -2.56 0.02; O 147: 0.37 2.70 0.19; Zn 52: -1.84 0.18 2.14; O 107: -1.50 -1.76 2.45; O 161: 2.54 -2.24 -0.63; Zn 63: -0.71 2.92 1.71; O 126: -0.73 1.45 3.16; Ga 24: -1.37 -3.10 1.22; O 79: -2.50 1.20 -2.36; O 139: 1.12 -0.67 3.54; O 152: 0.64 -2.02 -3.14; Zn 56: -3.47 1.83 -0.10; O 104: -0.07 3.12 -2.39; Zn 55: 1.43 -3.65 0.56", "about_this_form": ["The perfect film here is a lower form of the cell, to which the search for this defect led.", "The film doesn't go back once this defect is undone, so its changes include a lasting rearrangement."], "nuclei": [{"nucleus": "¹⁷O of atom 116", "is": "the most changed O within 4 Å", "neighbours_(and_how_many_O_each_metal_has)": "Ga at 1.81 Å (4 O), Zn at 1.96 Å (4 O), In at 2.00 Å (4 O)", "from_the_defect_Å": 2.56, "in_the_perfect_film": "Ga at 1.80 Å (4 O), Zn at 1.93 Å (4 O), In at 2.09 Å (5 O)", "moved_from_there_Å": 0.49, "in_the_perfect_film_in_r²SCAN": {"C_Q_MHz": 3.86, "η": 0.86}, "C_Q_MHz": {"r²SCAN": 5.45, "LAK": 5.02, "HSE06": -5.69}, "η": {"r²SCAN": 0.98, "LAK": 0.98, "HSE06": 1.0}}, {"nucleus": "¹¹⁵In of atom 9", "is": "the most changed metal within 4 Å", "neighbours": "O at 2.00, 2.01, 2.03 and 2.09 Å; nearest metal Zn at 3.04 Å", "from_the_defect_Å": 1.96, "in_the_perfect_film": "O at 1.98, 2.05, 2.09, 2.15 and 2.27 Å; nearest metal Zn at 3.04 Å", "moved_from_there_Å": 0.09, "in_the_perfect_film_in_r²SCAN": {"C_Q_MHz": -268, "η": 0.78}, "C_Q_MHz": {"r²SCAN": -319, "LAK": -316, "HSE06": -345}, "η": {"r²SCAN": 0.34, "LAK": 0.34, "HSE06": 0.33}}], "other_atoms_within_4_Å": {"columns": "the atom (and its neighbours), its distance from the defect in Å, C_Q in MHz in the perfect film in r²SCAN, the same here in r²SCAN, LAK and HSE06, and η here in r²SCAN", "rows": ["In 1 (5 O) 2.11 242 266 264 281 0.43", "O 121 (InZn2, was InZn3) 2.12 1.99 5.16 4.89 5.31 0.39", "O 134 (In3Zn, was In2GaZn) 2.34 -2.84 -5.51 -5.20 -5.67 0.90", "O 147 (InGaZn) 2.73 -4.13 -3.34 -3.10 3.52 0.99", "Zn 52 (4 O) 2.83 22.4 14.8 15.2 15.2 0.85", "O 107 (Ga2Zn) 3.37 5.46 5.64 5.22 5.80 0.60", "O 161 (In2GaZn) 3.45 2.43 3.01 2.84 3.15 0.48", "Zn 63 (4 O, was 5 O) 3.46 22.7 -26.6 -26.8 -27.9 0.60", "O 126 (GaZn2) 3.56 -2.92 -3.65 -3.47 -3.80 0.11", "Ga 24 (4 O) 3.60 14.8 14.2 14.2 14.6 0.92", "O 79 (In3, was In3Zn) 3.64 1.69 2.25 1.98 2.47 0.33", "O 139 (Ga3) 3.77 5.76 5.88 5.45 6.10 0.34", "O 152 (In2Ga) 3.79 4.04 4.44 3.98 4.75 0.28", "Zn 56 (4 O, was 5 O) 3.93 22.0 -33.8 -34.3 -35.2 0.87", "O 104 (In2GaZn) 3.93 1.63 1.13 0.96 1.32 0.79", "Zn 55 (4 O) 3.96 31.6 32.6 33.0 33.2 0.48"]}, "run_times": ["r²SCAN ground state, with core levels and field gradients, in VASP, 2 runs (167 to 168 atoms): 587 to 663 s each on 16 vCPUs (Intel Xeon).", "LAK ground state, with core levels and field gradients, in VASP (167 atoms): 703 s on 16 vCPUs (Intel Xeon).", "HSE06 ground state, with core levels and field gradients, in VASP (167 atoms): 2,979 s on 16 vCPUs (AMD EPYC)."]}